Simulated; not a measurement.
{"formula": "Li2SrI4", "space_group": "C2/m", "property": "Bader charges", "method": {"name": "r²SCAN+rVV10, with Bader's analysis of the density", "program": "our DFT code", "known_error": "In our tests on over 100 crystals, our DFT code's and VASP's mean charges of an element differed by 0.01 e in the median, and by about 0.3 e at most, in perchlorates, where our DFT code's match a calculation with all the electrons."}, "notes": ["Sites are numbered by element in the order of the structure's list, and are given only where an element's atoms differ by 0.05 e or more.", "A Bader charge is not an oxidation state: in a salt it's usually smaller, and in an alloy it also counts how the atoms share the space.", "Our own script averages the atoms' charges, and gives any maximum of the density on a bond between two like atoms of a non-metal or metalloid to those atoms.", "The values leave out spin–orbit coupling.", "The remaining notes are on the crystal's structure and ground state.", "The gap of a halide in r²SCAN+rVV10 is typically 25 to 35% too narrow, by our tests.", "With spin–orbit coupling a gap in r²SCAN+rVV10 is usually too narrow, so it needn't be nearer the real one than the gap without."], "values": {"mean_charges_e": {"Li": 0.9, "Sr": 1.55, "I": -0.84}, "charges_of_unlike_sites_e": {"I1": -0.86, "I2": -0.81}, "mean_basin_volumes_Å3": {"Li": 4.2, "Sr": 20.5, "I": 58.7}}, "structure": {"cell": {"a": 14.911, "b": 4.768, "c": 7.691, "beta": 103.32}, "sites": [["Li", "4i", 0.3173, 0, 0.4064], ["Sr", "2a", 0, 0, 0], ["I", "4i", 0.1292, 0, 0.411], ["I", "4i", 0.3696, 0, 0.0907]], "relaxed_in": "r²SCAN+rVV10", "starting_structure": "a calculated one from the Alexandria database"}, "ground_state": {"method": "r²SCAN+rVV10", "program": "our DFT code", "energy_above_hull_meV_per_atom": 26, "magnetic_order": "none"}, "run_times": {"this_property": ["Our DFT code, r²SCAN+rVV10 single point with Bader charges (7 atoms, 144 k-points): 33 s on 4 vCPUs (Intel Xeon)."]}}